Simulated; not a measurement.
{"formula": "Ba12RhPd5", "space_group": "C2/m", "property": "surface energy and work function", "of": {"face": "(0 0 1)", "terminations": ["3 Ba, with RhPd2 at 1.67 Å beneath it as cut", "3 Ba, with 3 Pd at 1.72 Å beneath it as cut"]}, "method": {"name": "r²SCAN+rVV10 on a slab", "program": "dft", "known_error": "In our r²SCAN tests, work functions were 0.2 eV too low on average and up to 0.7 (37 faces of 16 crystals), and five elements' mean surface energies within 21% of measurement; compounds' are untested."}, "notes": ["The surface stress is rough: in our test on one face of a metal, it went from 0.8 to 1.9 N/m with the mesh and the thickness.", "Layers, chains or molecules can stay where the learned potential left them, with forces under the limit, so the outer atoms' moves are unsure.", "The cut breaks no bond between nearest neighbours.", "The slab's two sides differ, so its energy and stress are their means, and any pair of numbers is in the order of the terminations.", "The slab is bare and stoichiometric. A learned potential (PET-OMat) chose its cut and starting positions, from which r²SCAN+rVV10 relaxed it, with its middle held. A reconstruction may have been missed, and no other thickness was tried."], "structure": {"cell": {"a": 7.875, "b": 13.652, "c": 15.061, "beta": 99.91}, "sites": [["Ba", "4i", 0.1288, 0, 0.3853], ["Ba", "4i", 0.2854, 0, 0.8872], ["Ba", "8j", 0.1281, 0.3333, 0.3831], ["Ba", "8j", 0.1982, 0.1612, 0.1128], ["Rh", "2a", 0, 0, 0], ["Pd", "2d", 0, 0.5, 0.5], ["Pd", "4g", 0, 0.3333, 0], ["Pd", "4h", 0, 0.1675, 0.5]], "relaxed_in": "r²SCAN+rVV10", "starting_structure": "a calculated one from the Alexandria database", "slab": {"atoms": 18, "thickness_A": 14.8, "surface_cell": {"a": 7.88, "b": 7.88, "gamma": 120.0}}}, "values": {"mean_surface_energy_J_per_m2": 0.28, "cleavage_energy_meV_per_A2": 34.8, "work_function_eV": [2.31, 2.44], "mean_tensile_surface_stress_averaged_over_directions_N_per_m": -0.1, "outer_atoms_move_out_from_slab_middle_A": [{"Ba": -0.03}, {"Ba": -0.05}]}, "ground_state": {"method": "r²SCAN+rVV10", "program": "dft", "energy_above_hull_meV_per_atom": 6, "magnetic_order": "none"}, "run_times": {"this_property": ["The learned potential PET-OMat, first guess at the structure, which DFT may not use (18 atoms): 7 s on 4 vCPUs (Intel Xeon).", "The learned potential PET-OMat, screening and relaxations of candidate slabs (at most 112 atoms, 16 faces): 4.1 min on 16 vCPUs (AMD EPYC).", "r²SCAN+rVV10 relaxation in a fixed cell (18 atoms, 25 k-points, cell with vacuum, 5 steps): 38 s on 16 vCPUs (Intel Xeon).", "r²SCAN+rVV10 single point, 2 runs (18 atoms): 26 s (49 k-points, cell with vacuum) and 60 s (245 k-points) on 16 vCPUs.", "Together these used 99 vCPU-minutes."]}}